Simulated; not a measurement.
{"formula": "SrEr2Se4", "space_group": "Pnma", "property": "Bader charges", "method": {"name": "r²SCAN+rVV10, with Bader's analysis of the density", "program": "our DFT code", "known_error": "In our tests on ten compounds of lanthanides with 4f in the core, our DFT code's charge on the lanthanide was 0.03 to 0.08 e higher than VASP's, and no other element's differed by more."}, "notes": ["Sites are numbered by element in the order of the structure's list, and are given only where an element's atoms differ by 0.05 e or more.", "A Bader charge is not an oxidation state: in a salt it's usually smaller, and in an alloy it also counts how the atoms share the space.", "Our own script averages the atoms' charges, and gives any maximum of the density on a bond between two like atoms of a non-metal or metalloid to those atoms.", "The remaining notes are on the crystal's structure and ground state.", "Er is calculated as trivalent, with its 4f electrons held in the core, so their moment and levels are left out. Its PAW file is pslibrary's, regenerated with an added f projector that was set by agreement with VASP.", "The gap in r²SCAN+rVV10 is typically 20 to 30% too narrow, by our tests."], "structure": {"cell": {"a": 12.456, "b": 4.083, "c": 14.763}, "sites": [["Sr", "4c", 0.2402, 0.25, 0.1657], ["Er", "4c", 0.0622, 0.25, 0.3895], ["Er", "4c", 0.0829, 0.25, 0.9021], ["Se", "4c", 0.0904, 0.25, 0.5772], ["Se", "4c", 0.2948, 0.25, 0.83], ["Se", "4c", 0.3709, 0.25, 0.5299], ["Se", "4c", 0.4732, 0.25, 0.2843]], "relaxed_in": "r²SCAN+rVV10", "starting_structure": "a calculated one from the Materials Project"}, "values": {"mean_charges_e": {"Sr": 1.53, "Er": 1.91, "Se": -1.34}, "charges_of_unlike_sites_e": {"Se1": -1.33, "Se2": -1.36, "Se3": -1.35, "Se4": -1.31}, "mean_basin_volumes_Å3": {"Sr": 19.4, "Er": 15.5, "Se": 34.3}}, "ground_state": {"method": "r²SCAN+rVV10", "program": "our DFT code", "energy_above_hull_meV_per_atom": 0, "magnetic_order_without_4f_moments": "none"}, "run_times": {"this_property": ["Our DFT code, r²SCAN+rVV10 single point with Bader charges (28 atoms, 81 k-points): 54 s on 16 vCPUs (AMD EPYC)."]}}